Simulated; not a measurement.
{"formula": "TeO2", "space_group": "Pnma", "property": "large polarons", "method": {"name": "r²SCAN+rVV10, by Fröhlich's model and Feynman's solution of it, from the band masses, the Born charges and the vibrations at Γ, with the response to a field in r²SCAN", "program": "dft", "known_error": "In our tests on six simple semiconductors and halides, the electrons' coupling lay within 20% of the value that follows from measurements in five (listed by Devreese, arXiv:cond-mat/0004497) and was half of it in CuCl (whose measured phonon we took from memory), and holes, edges of d or f bands and compounds of Pb, Bi or Po weren't tested."}, "notes": ["Spin–orbit coupling is left out. Where an edge is made of the levels of Te, other than s levels, it can change that carrier's mass severalfold, and the other values change with the mass.", "Masses are in electron masses, at the polar phonons' energy from each band edge, and α is the Fröhlich coupling. The model leaves out short-range forces, which can trap a carrier whatever its α.", "Here k is in the reciprocal vectors of the cell that is given.", "The remaining notes are on the crystal's structure and ground state.", "The gap in r²SCAN+rVV10 is typically 20 to 30% too narrow, by our tests."], "caution": "Some of these results are doubtful; see the notes after them.", "values": {"electron_frohlich_coupling": 1.89, "electron_polaron_binding_meV": 101, "electron_polaron_mass_m_e": 0.62, "hole_frohlich_coupling": 4.54, "hole_polaron_binding_meV": 251, "hole_polaron_mass_m_e": null, "mean_longitudinal_polar_phonon_meV": 54}, "structure": {"cell": {"a": 5.367, "b": 3.901, "c": 8.111}, "sites": [["Te", "4c", 0.2408, 0.25, 0.0697], ["O", "4c", 0.3827, 0.25, 0.5123], ["O", "4c", 0.4177, 0.25, 0.875]], "relaxed_in": "r²SCAN+rVV10", "starting_structure": "a calculated one from the Alexandria database"}, "ground_state": {"method": "r²SCAN+rVV10", "program": "dft", "energy_above_hull_meV_per_atom": 69, "magnetic_order": "none"}, "notes_on_the_results": {"notes": ["ε∞ is 5.25 and ε₀ is 76.7, and 1/ε∞ − 1/ε₀, as a mean over directions, is 0.168. The longitudinal polar modes that screen most lie between 28 and 94 meV. One mean stands for them only roughly.", "Electrons, at a point near k = (0, 0.32, 0): the conductivity mass is 0.42, and α uses ⟨√m⟩² = 0.45. Summed over the polar modes, α is 1.89, and with a mean phonon of 52 meV the length √(ħ/2mω) is 12.8 Å. The polaron is bound by 101 meV, and its mass is 0.62. By direction and band, the masses run from about 0.28 to 1.1 or more, so one mass stands for them only roughly.", "Holes, at a point near k = (0.43, 0.42, 0): the conductivity mass is 2.3, and α uses ⟨√m⟩² = 2.6. Summed over the polar modes, α is 4.54, and with a mean phonon of 52 meV the length √(ħ/2mω) is 5.3 Å. The polaron is bound by 251 meV, and its mass is 9.2. With the band's anisotropy, the coupling adds to the polaron's mass, to first order, as α = 5.60 would in a round band. By direction and band, the masses run from about 0.92 to 5.3 or more, so one mass stands for them only roughly. The polaron's mass counts as no value, since at so strong a coupling it rises steeply with any error in α, and the carrier may trap itself. Another valley at a point near k = (0.09, 0, 0), 0.06 eV further from the gap, is left out.", "Each band within 0.12 eV of an edge is calculated out to 0.4 Å⁻¹ from it, and interpolated smoothly between the calculated directions. The conductivity mass is from the carriers' mean squared speed in those bands, by Boltzmann's weights. Their kT is set to two fifths of the phonons' energy, so that a parabolic band's current would be carried at that energy.", "For the coupling and the range of masses, a band is taken as a parabola in each direction, which understates α and the polaron's mass where it flattens further out. Where it doesn't reach the phonons' energy, the parabola is fitted where it comes nearest to that, and is rough. In the coupling, a split-off band counts by its Boltzmann factor at 300 K, or is left out if it's over 0.04 eV away and flat in some direction. A polaron's mass is the conductivity mass times the factor that Feynman's whole solution gives for the ellipsoid that best fits its band.", "The lowest vibration at Γ, at 11 cm⁻¹, is too near zero to tell whether the crystal would distort.", "The remaining notes are on the crystal's structure and ground state.", "The crystal lies 69 meV per atom above another structure of this formula, a measured one (COD 1530871) in space group P4_32_12, whose strongest bonds, judged by their lengths, form a three-dimensional network."]}, "run_times": {"this_property": ["r²SCAN+rVV10 finite-difference Γ-point phonons with their ground state (12 atoms, 48 k-points): 53 s on 16 vCPUs (Intel Xeon).", "r²SCAN DFPT permittivity and Born charges with their ground state (12 atoms, 48 k-points, further k-points of its own for the field's response): 13 s on 16 vCPUs (AMD EPYC).", "r²SCAN+rVV10 single point with band energies, 2 runs (12 atoms, 48 k-points): 9 s (bands at 196 k-points) and 11 s (bands at 98 k-points) on 16 vCPUs (Intel Xeon).", "r²SCAN+rVV10 single point with band energies, 3 runs (12 atoms, 48 k-points): from 5 s (bands at 4 k-points) to 6 s (bands at 7 k-points) on 4 vCPUs (AMD EPYC), summing to 16 s.", "r²SCAN+rVV10 single point with band energies (12 atoms, 48 k-points, bands at 7 k-points): 13 s on 4 vCPUs (Intel Xeon).", "Together these used 25 vCPU-minutes."]}}